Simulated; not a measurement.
{"formula": "TiS3", "space_group": "P2_1/m", "property": "point defect", "of": {"defect": "S vacancy", "site": ["S", "2e", 0.6227, 0.25, 0.8254]}, "method": {"name": "HSE06 supercell at one k-point, with the atoms held where r²SCAN+rVV10 left them after a search in PBEsol, and corrected for its size", "program": "VASP 6.6.1, with our DFT code for the band gap and the permittivities, and pydefect 0.10.1 for the correction", "known_error": "Seven anion vacancies' levels were 0.5 eV from measured ones on average."}, "notes": ["VASP then ran HSE06 on one of the defect's structures and on the perfect cell, with the atoms held. Those are the states that were stable in r²SCAN or might become so, and the hybrid hasn't tested any other charge. The valence-band top is the perfect cell's highest level, moved by r²SCAN's step from its k-point to the true top, and the gap of 1.1 eV is HSE06's by our DFT code.", "Only the nearest neighbours are listed, so longer bonds may be left out."], "caution": "Some of these results are doubtful; see the notes after them.", "structure": {"cell": {"a": 4.996, "b": 3.403, "c": 8.818, "beta": 97.44}, "sites": [["Ti", "2e", 0.2155, 0.25, 0.3476], ["S", "2e", 0.0293, 0.25, 0.822], ["S", "2e", 0.6227, 0.25, 0.8254], ["S", "2e", 0.7381, 0.25, 0.4498]], "relaxed_in": "r²SCAN+rVV10", "starting_structure": "a measured one from the Crystallography Open Database"}, "values": {"host_band_gap_eV": 1.09, "stable_charges": [0], "transition_levels": []}, "ground_state": {"method": "r²SCAN+rVV10", "program": "our DFT code", "energy_above_hull_meV_per_atom": 0, "magnetic_order": "none"}, "notes_on_the_results": {"notes": ["Charges from +2 to −2 were calculated, in a supercell of 48 atoms whose images lie 9.6 Å apart. There, at one mean-value k-point, away from Γ, VASP relaxed twelve defect structures with PBEsol, and then, with r²SCAN+rVV10, the best at each charge that the defect held. A relaxation stops, often at its first step in the second functional, once it is predicted to gain under 4 meV more in the first or 8 meV in the second, and that gain is counted. One that runs out of steps may have up to 50 meV left. The size correction (after Kumagai and Oba) uses a static permittivity of 7 to 21 by axis, from our DFT code's perturbation theory with r²SCAN. That functional gives this crystal a direct gap of only 0.52 eV, so the permittivity is a rough one, from a coarse k-mesh that avoids the points of high symmetry. Of three sites it is on the one that is lowest at a charge of 0, by 0.00 and 2.21 eV in PBEsol. Its other charges were started only there, and on another site its levels may differ.", "The defect is neutral at every Fermi level, with no level found in the gap. No positive state was found to be stable in the gap. No negative state was found to be stable in the gap.", "Counting from the valence-band top, the study from r²SCAN+rVV10's energies, in the same gap, has no level in the gap.", "At a charge of 0, one S atom nearby moves 1.0 Å, to lie between two empty sites, and then has 2 Ti at 2.32 Å.", "The remaining notes are on the crystal's structure and ground state.", "Learned potentials relaxed some other structures of this formula and put them higher, and DFT didn't calculate them, so one may still be lower.", "In r²SCAN+rVV10, a gap as narrow as this crystal's is often half the real one, or less."]}, "run_times": {"this_property": ["Our DFT code, r²SCAN single point, 2 runs (8 atoms): 4 s (72 k-points) and 7 s (288 k-points) on 4 vCPUs.", "Our DFT code, r²SCAN single point with band energies, 4 runs (8 atoms, 150 k-points): from 5 s (bands at 4 k-points) to 11 s (bands at 244 k-points) on 4 vCPUs, summing to 31 s.", "Our DFT code, HSE06 single point with band energies (8 atoms, 120 k-points, bands at 2 k-points): 48 s on 16 vCPUs (AMD EPYC).", "Our DFT code, r²SCAN DFPT permittivity and Born charges with their ground state (8 atoms, 70 k-points): 3.3 min on 4 vCPUs (Intel Xeon 6975P-C).", "Our DFT code, r²SCAN DFPT Γ-point phonons with their ground state (8 atoms, 70 k-points): 9.9 min on 4 vCPUs (Intel Xeon 6975P-C).", "pydefect, finite-size charge corrections, 8 runs: 2 to 3 s each on 4 vCPUs, summing to 20 s.", "Its runs, timed or not, include those on the perfect crystal, and the semilocal search for the defect's structures."]}}